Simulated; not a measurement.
{"formula": "CuZn2SbSe4", "space_group": "I-42m", "property": "electric field gradients and quadrupole couplings", "method": {"name": "r²SCAN+rVV10", "program": "dft", "known_error": "In our tests on 74 crystals, 83 quadrupole couplings of various elements lay typically 10% from the measured ones, and within 25% four times in five, though small ones can be far off."}, "notes": ["The gradients are for atoms at rest. Vzz is the tensor's principal value of largest size. A coupling is the size of eQVzz/h, for the isotope's tabulated quadrupole moment Q (Stone, IAEA, INDC(NDS)-0833, 2021).", "Spin–orbit coupling is left out, which can move the gradients at and beside Sb. In our tests it moved some heavy elements' by next to nothing, and Bi's in Bi₂Se₃ by over half.", "The remaining notes are on the crystal's structure and ground state.", "r²SCAN+rVV10 puts Cu's and Ag's filled d levels too high, so such a compound's gap is typically 0.6 to 1.1 eV too narrow, and can close."], "caution": "Some of these results are doubtful; see the notes after them.", "structure": {"cell": {"a": 5.808, "c": 11.644}, "sites": [["Cu", "2a", 0, 0, 0], ["Zn", "4d", 0, 0.5, 0.25], ["Sb", "2b", 0, 0, 0.5], ["Se", "8i", 0.2212, 0.2212, 0.1343]], "relaxed_in": "r²SCAN+rVV10", "starting_structure": "a calculated one from the Alexandria database"}, "values": {"sites": {"Cu": {"Vzz_1e21_V_per_m2": -0.69, "asymmetry": 0.0, "Vzz_axis": "along c", "isotope": "63Cu", "quadrupole_coupling_size_MHz": 3.66, "highest_NQR_line_MHz": 1.83}, "Zn": {"Vzz_1e21_V_per_m2": 1.35, "asymmetry": 0.0, "isotope": "67Zn", "quadrupole_coupling_size_MHz": 3.98, "highest_NQR_line_MHz": 1.19}, "Sb": {"Vzz_1e21_V_per_m2": -5.37, "asymmetry": 0.0, "isotope": "121Sb", "quadrupole_coupling_size_MHz": 70.5, "highest_NQR_line_MHz": 21.1}, "Se": {"Vzz_1e21_V_per_m2": -8.26, "asymmetry": 0.88}}}, "ground_state": {"method": "r²SCAN+rVV10", "program": "dft", "energy_above_hull_meV_per_atom": 135, "magnetic_order": "none"}, "notes_on_the_results": {"notes": ["By Löwdin's projections, Cu's d orbitals hold 9.82 electrons, and dxy + dx²−y² − (dxz + dyz)/2 − dz² is +0.04, with z along the axis of Vzz. These counts move charge from anions to cations, so they compare only between sites with like neighbours, and to about 0.03 electron. A positive imbalance makes Vzz more positive, but uneven p orbitals, which aren't counted, often outweigh it.", "Where the asymmetry is near 1, Vzz's sign and axis say little."]}, "run_times": {"this_property": ["r²SCAN+rVV10 single point with electric field gradients (8 atoms, 200 k-points): 25 s on 4 vCPUs (AMD EPYC).", "r²SCAN+rVV10 single point (8 atoms, 200 k-points): 29 s on 4 vCPUs (AMD EPYC).", "Together these used 3.6 vCPU-minutes."]}}